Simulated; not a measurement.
{"material": "rutile TiO₂ with 1 Sc for Ti and 1 V for Ti in 8 formula units, in the lowest arrangement found, stress-free", "wanted": "its permittivity, soft modes and gap, as a capacitor's dielectric", "series": ["rutile TiO₂ with 1 M for Ti and 1 V for Ti in 8 formula units, in the lowest arrangement found, stress-free: M changes", "rutile TiO₂ with 1 Sc for Ti in 8 formula units, made neutral, in the lowest arrangement found, stress-free: what makes it neutral changes", "rutile TiO₂ with 1 Sc for Ti and 1 M for Ti in 8 formula units, in the lowest arrangement found, stress-free: M changes", "rutile TiO₂ with n times 1 Sc for Ti and 1 V for Ti, in the lowest arrangement found, stress-free: the share changes"], "method": "Plane-wave PAW DFT in VASP 6.6.1 (a patched build, r10), at 0 K and without spin, in a neutral periodic cell, Ti₆ScVO₁₆. It has a cutoff of 600 eV, mostly the GW potentials, a correction for Pulay stress, and 16 k-points, moved a quarter of a step off Γ. The learned potential PET-MAD relaxed all 4 distinct arrangements of the added and missing atoms. It then searched for distortions from 37 shaken starts, and PBEsol relaxed its lowest 3 minima and went on from the lowest. Each functional relaxed the atoms and the lattice itself, and went on downhill wherever a vibration at Γ was unstable, alone or with a strain, whose stiffness was taken from the learned potential. So only distortions with this cell's period were tried. Force constants are by central differences: along all 69 directions in PBEsol, and along the soft and polar ones (10 in r²SCAN+rVV10 and 12 in the LDA) in the others, with PBEsol's between the rest. Optical permittivities and Born charges are by perturbation theory, which VASP doesn't have for meta-GGAs. So each permittivity that is labelled r²SCAN+rVV10 has that functional's structure and forces, but PBEsol's optical part and Born charges on that structure. For fields of 1 MV/cm, the atoms are relaxed at fixed strain under the field's forces on their zero-field Born charges, with the symmetry that the field leaves. Gaps are on a finer mesh through Γ. A hybrid's is for the r²SCAN+rVV10 structure, as PBEsol's gap there plus the hybrid's change from it on a coarse mesh. The dielectric-dependent hybrid is PBE0 with its share of exact exchange set to 1 over PBEsol's mean optical permittivity there.", "definitions": "Permittivities are relative and at fixed strain, for one domain with classical ions at 0 K, and have no part from moving walls, hopping defects or carriers. a, b and c are the conventional axes of the ideal rutile structure, as this cell deforms them. Where it shears them, values along a, b and c are along the three perpendicular directions that lie nearest to them. A mean is a third of the trace. A numerical range is for every force constant being 0.1 eV/Å² stiffer or softer, and a permittivity is given as over a value where a direction that carries a dipole is too flat to resolve. The permittivity between two fields is the change in electric displacement over the change in field, each applied to the relaxed cell. An axis's soft mode is the lowest transverse vibration that gives at least a tenth of the ions' permittivity along it, or else the one that gives most. Where several give about a tenth, a slight change in the forces can change which that is. A negative frequency is an imaginary one. A polar distortion is one that allows a polarisation which the ions on their ideal sites wouldn't, and may be only a dopant's off-centring. Shifts are from the nearest ideal sites, less the anions' mean shift. Their polarisation has no part from the electrons, and includes that of the atoms that move around a dopant or vacancy, which isn't ferroelectricity. Space groups hold within 0.012 Å, and coordinations are Hoppe's effective ones. A cell's framework is the bonds of the cations on Ti's sites, up to 1.3 times each one's mean length. The cell counts as its phase while it keeps most of the ideal framework's bonds, gains few others, and keeps roughly its shape, so it may be tilted, distorted, or rebuilt around a dopant.", "known_errors": ["Against measurements, where the first method is judged by marks that were set beforehand. In these checks alone, a cell with any polar distortion counts as having a 1/ε of 0, since none of the measured crystals is ferroelectric.", "1/ε of rutile, anatase, SnO₂ and GeO₂ at room temperature, in r²SCAN+rVV10, PBEsol and the LDA: 7 values are off by a mean 27%, 31% and 21%, or with signs −23%, −31% and −19% (mark 20%). That misses.", "1/ε of rutile, titanates and BaZrO₃ under 50 K, in r²SCAN+rVV10, PBEsol and the LDA: 6 values are off by a mean 32%, 49% and 31%, or with signs −27%, −49% and −2.7% (mark 20%). That misses.", "1/ε between undoped oxides or their axes, in r²SCAN+rVV10, PBEsol and the LDA: 20 changes are off by 23%, 24% and 26% of their mean size (mark 50%); the sign is right in 20, 20 and 20 of 20 (mark 80%). That passes. Scored again afterwards, with each polar cell's own permittivity: 20 changes are off by 24%, 26% and 26% of their mean size; the sign is right in 20, 19 and 20 of 20.", "1/ε with doping or alloying, in rutile, perovskites and MgO, where Al in rutile has only a sign, in r²SCAN+rVV10, PBEsol and the LDA: 7 changes are off by 132%, 122% and 136% of their mean size (mark 50%); the sign is right in 8, 5 and 7 of 10 (mark 80%). That misses. Scored again afterwards, with each polar cell's own permittivity: 7 changes are off by 62%, 72% and 63% of their mean size; the sign is right in 8, 6 and 7 of 10.", "SrTiO₃'s permittivity between ±1 MV/cm at room temperature, from a fit that is probably extrapolated, and which of two directions in rutile a field lowers more, in r²SCAN+rVV10, PBEsol and the LDA: 1 value is off by 39%, 54% and 17%, or with signs 39%, 54% and 17% (mark 30%); the sign is right in 1, 1 and 1 of 1 (mark 100%). That misses.", "Undoped oxides' soft modes at room temperature, in r²SCAN+rVV10, PBEsol and the LDA: 11 values are off by a mean 17%, 27% and 15%, or with signs −14%, −27% and −9% (mark 15%). That misses.", "Undoped oxides' lattice constants at room temperature, in r²SCAN+rVV10, PBEsol and the LDA: 12 values are off by a mean 0.2%, 0.3% and 1.2%, or with signs −0.2%, −0.3% and −1.2% (mark 0.5%). That passes.", "Undoped oxides' optical permittivity, which for the first method is PBEsol's on its structure, in r²SCAN+rVV10, PBEsol and the LDA: 7 values are off by a mean 15%, 16% and 15%, or with signs 15%, 16% and 15% (mark 10%). That misses.", "Undoped oxides' gaps, mostly optical ones, in HSE06, the dielectric-dependent hybrid, r²SCAN+rVV10, PBEsol and the LDA: 18 values are off by a mean 8%, 6%, 29%, 42% and 40%, or with signs −2.6%, 3.0%, −29%, −42% and −40% (mark 10%); 11 changes are off by 38%, 20%, 38%, 48% and 43% of their mean size (mark 50%); the sign is right in 10, 11, 10, 9 and 10 of 11 (mark 80%). That passes.", "Undoped rutile TiO₂ is much too soft here. Its permittivity in r²SCAN+rVV10 is about 270 along a and 440 along c, against a measured 90 and 167 at room temperature, and 115 and 251 at 4 K (Samara and Peercy). So it probably turns polar too readily with strain or dopants. In PBEsol even the stress-free crystal distorts, by its vibration at (½, ½, ¼), which the real one doesn't.", "A ferroelectric cell's permittivity is that of one frozen domain. So a dopant or strain that makes it more polar can lower it here, and yet raise it at room temperature, by bringing the Curie point nearer. No such permittivity has a check against measurements.", "A finer k-mesh moved a soft mode's force constant by up to 0.1 eV/Å² in rutile, anatase and SrTiO₃, which is about 3% of a permittivity of 100, and 30% of one of 1,000. Equivalent axes can differ by as much. Four cases were repeated whole on finer meshes, which moved their gaps by under 1%.", "In the first 63 repeats in Quantum ESPRESSO, with other potentials, PBEsol's 1/ε differed by a median 3%. Soft crystals differed more: KTaO₃'s permittivity was about 330 here and 2,500 there, and BaO's 109 and 75.", "A doped cell is one arrangement, and not an average over them. So the arrangement, and the cell's shape, can decide the sign of a change, and of a trend with the share.", "The learned potential slightly favours polar forms. Of the first 135 cells that were searched again from another seed, two ended lower, by 1 and 4 meV per formula unit. "], "doubts": ["Some of these results are doubtful; see the notes after them."], "static_permittivity_along_a_b_c": {"r²SCAN+rVV10": [58.7, 55.5, 73.7], "PBEsol": [61.2, 57.6, 80.4], "LDA": [60.7, 58.1, 78.5]}, "mean_static_permittivity": {"r²SCAN+rVV10": 62.7, "PBEsol": 66.4, "LDA": 65.8}, "principal_static_permittivities": {"r²SCAN+rVV10": [51.6, 61.9, 74.5], "PBEsol": [52.2, 65.7, 81.2], "LDA": [52.0, 65.4, 79.9]}, "optical_permittivity_along_a_b_c": {"PBEsol on the r²SCAN+rVV10 structure": [6.61, 6.65, 7.92], "PBEsol": [6.56, 6.58, 7.89], "LDA": [6.84, 6.87, 8.14]}, "along c (the most polarisable axis in PBEsol)": {"static_permittivity's_numerical_range": {"r²SCAN+rVV10": [72.3, 75.2], "PBEsol": [78.6, 82.3], "LDA": [77.0, 80.1]}, "permittivity_between_fields_of_±1_MV_per_cm": {"r²SCAN+rVV10": 73.4, "PBEsol": 80.1, "LDA": 78.3}, "polarisation_gained_in_each_field_uC_per_cm2": {"r²SCAN+rVV10": [6.44, 6.38], "PBEsol": [7.02, 6.99], "LDA": [6.9, 6.79]}, "energy_stored_in_each_field_J_per_cm3": {"r²SCAN+rVV10": [3.2, 3.17], "PBEsol": [3.48, 3.46], "LDA": [3.44, 3.37]}}, "soft_mode_along_a_b_c_per_cm": {"r²SCAN+rVV10": [116, 100, 132], "PBEsol": [111, 96, 127], "LDA": [99, 211, 195]}, "its_share_of_the_ions'_permittivity": {"r²SCAN+rVV10": [0.12, 0.18, 0.12], "PBEsol": [0.12, 0.16, 0.14], "LDA": [0.12, 0.47, 0.22]}, "the_cell's_lowest_and_highest_optical_vibration_per_cm": {"PBEsol": [96, 825]}, "gap_eV": {"r²SCAN+rVV10": 2.01, "PBEsol": 1.76, "LDA": 1.64, "HSE06": 3.16, "dielectric-dependent hybrid": 2.96}, "dielectric-dependent_hybrid's_share_of_exact_exchange": 0.142, "space_group": {"r²SCAN+rVV10": "P1, with a polar distortion", "PBEsol": "P1, with a polar distortion", "LDA": "P1, with a polar distortion"}, "a_b_c_A": {"r²SCAN+rVV10": [4.623, 4.62, 2.969], "PBEsol": [4.634, 4.629, 2.958], "LDA": [4.583, 4.579, 2.935]}, "angles_deg": {"r²SCAN+rVV10": [89.9, 89.8, 90.6], "PBEsol": [89.9, 89.9, 90.7], "LDA": [89.9, 89.9, 90.6]}, "volume_per_formula_unit_A3": {"r²SCAN+rVV10": 31.7, "PBEsol": 31.72, "LDA": 30.79}, "mean_polar_shift_of_Ti_along_a_b_c_A": {"r²SCAN+rVV10": [0.037, -0.009, -0.015], "PBEsol": [0.035, -0.007, -0.015], "LDA": [0.031, -0.008, -0.012]}, "polarisation_of_the_ions'_shifts_by_formal_charges_uC_per_cm2": {"r²SCAN+rVV10": 15.5, "PBEsol": 15.4, "LDA": 14.2}, "what_explains_them_in_r²SCAN+rVV10": {"by_element": {"Ti": {"mean_bond_A": 1.94, "shortest_bond_A": 1.82, "coordination": 5.5, "largest_shift_A": 0.19, "mean_PBEsol_born_charge_along_a_b_c_e": [5.73, 5.62, 7.12]}, "V": {"mean_bond_A": 1.79, "shortest_bond_A": 1.72, "coordination": 4.4, "largest_shift_A": 0.29, "mean_PBEsol_born_charge_along_a_b_c_e": [5.07, 6.21, 6.62]}, "Sc": {"mean_bond_A": 2.072, "shortest_bond_A": 2.042, "coordination": 6.0, "largest_shift_A": 0.03, "mean_PBEsol_born_charge_along_a_b_c_e": [4.28, 4.02, 5.52]}, "O": {"largest_shift_A": 0.2, "mean_PBEsol_born_charge_along_a_b_c_e": [-2.73, -2.75, -3.43]}}, "framework's_bonds": {"ideal": 48, "lost": 0, "new": 0}, "valence_edge": {"over_the_mean_potential_at_the_oxygen_cores_eV": 122.79, "elements'_shares": {"O": 0.98}}, "conduction_edge": {"over_the_mean_potential_at_the_oxygen_cores_eV": 124.81, "elements'_shares": {"V": 0.68, "O": 0.15, "Ti": 0.15}}}, "changes": {"from": "rutile TiO₂, stress-free", "1000 over the mean static permittivity": {"r²SCAN+rVV10": 12.9, "PBEsol": 13.0, "LDA": 11.1, "methods_agree_on_the_sign": "yes"}, "the permittivity between fields of ±1 MV/cm along the most polarisable axis": {"r²SCAN+rVV10": -230.6, "PBEsol": -334.9, "LDA": -193.7, "methods_agree_on_the_sign": "yes"}, "the gap, in eV": {"r²SCAN+rVV10": -0.2, "PBEsol": -0.11, "LDA": -0.2, "HSE06": -0.24, "dielectric-dependent hybrid": -0.04, "methods_agree_on_the_sign": "yes"}}, "r²SCAN+rVV10_structure": {"cell_A": [[4.6, 4.596, 0.011], [4.646, -4.643, 0.001], [-4.631, 0.017, -5.944]], "fractional_positions": {"Ti": "0.3718 0.8574 0.7543; 0.1184 0.6426 0.2587; 0.2763 0.2452 0.5076; 0.9965 0.0267 0.0026; 0.7326 0.7640 0.4885; 0.5164 0.4813 0.9981", "V": "0.9009 0.4093 0.7536", "Sc": "0.6226 0.1263 0.2499", "O": "0.3735 0.1766 0.7497; 0.3747 0.5659 0.7493; 0.0478 0.7445 0.4935; 0.4388 0.7444 0.4933; 0.1253 0.3196 0.2528; 0.1241 0.9313 0.2520; 0.1823 0.4940 0.9886; 0.8714 0.0628 0.7464; 0.8746 0.6678 0.7491; 0.5686 0.2607 0.5289; 0.9612 0.2657 0.5335; 0.6220 0.4364 0.2483; 0.2861 0.9860 0.9805; 0.6898 0.9869 0.9803; 0.6193 0.8101 0.2449; 0.8049 0.4943 0.9954"}}, "notes_on_the_results": {"doubts": ["In r²SCAN+rVV10, PBEsol and the LDA the cell is polar, so its permittivity may be a frozen ferroelectric's, and far from that at room temperature."]}, "run_times": ["a search with the learned potential PET-MAD, 3 runs (24 atoms): 63 to 78 s each on 16 vCPUs (AMD EPYC, Intel Xeon).", "PBEsol relaxation in VASP, 13 runs (24 atoms): 97 to 360 s each on 16 vCPUs (AMD EPYC, Intel Xeon).", "PBEsol forces on displaced atoms in VASP, 13 runs (24 atoms): 775 to 1,525 s each on 16 vCPUs (AMD EPYC, Intel Xeon).", "r²SCAN+rVV10 relaxation in VASP, 3 runs (24 atoms): 372 to 1,356 s each on 16 vCPUs (Intel Xeon).", "PBEsol permittivity and Born charges by perturbation theory in VASP, 3 runs (24 atoms): 861 to 1,283 s each on 16 vCPUs (AMD EPYC).", "r²SCAN+rVV10 forces on displaced atoms in VASP, 8 runs (24 atoms): 454 to 1,109 s each on 16 vCPUs (AMD EPYC, Intel Xeon).", "r²SCAN+rVV10 relaxation under constant forces in VASP, 2 runs (24 atoms): 958 to 1,088 s each on 16 vCPUs (AMD EPYC).", "r²SCAN+rVV10 levels on a fine mesh in VASP (24 atoms): 716 s on 16 vCPUs (AMD EPYC).", "PBEsol relaxation under constant forces in VASP, 2 runs (24 atoms): 283 to 355 s each on 16 vCPUs (AMD EPYC).", "PBEsol levels on a fine mesh in VASP, 4 runs (24 atoms): 299 to 456 s each on 16 vCPUs (AMD EPYC).", "LDA relaxation in VASP, 3 runs (24 atoms): 97 to 422 s each on 16 vCPUs (AMD EPYC).", "LDA forces on displaced atoms in VASP, 4 runs (24 atoms): 264 to 1,136 s each on 16 vCPUs (AMD EPYC, Intel Xeon).", "LDA permittivity and Born charges by perturbation theory in VASP (24 atoms): 1,051 s on 16 vCPUs (AMD EPYC).", "LDA relaxation under constant forces in VASP, 2 runs (24 atoms): 242 to 380 s each on 16 vCPUs (AMD EPYC, Intel Xeon).", "LDA levels on a fine mesh in VASP (24 atoms): 214 s on 16 vCPUs (Intel Xeon).", "HSE06 single point in VASP, 3 runs (24 atoms): 607 to 670 s each on 32 vCPUs (AMD EPYC).", "dielectric-dependent hybrid single point in VASP (24 atoms): 653 s on 32 vCPUs (AMD EPYC).", "a search with the learned potential PET-MAD (24 atoms): 142 s on 32 vCPUs (AMD EPYC)."]}